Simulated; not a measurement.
{"formula": "MgGa4", "space_group": "Imma", "property": "plasma frequency and Fermi velocity", "method": {"name": "r²SCAN", "program": "The DFT code and BoltzTraP2 26.3.1", "known_error": "In our tests on 28 metals, its plasma frequencies missed the measured ones by 13% in the median and were mostly too high, most of all in the magnets Fe and FeSn, at 1.7 and 2.6 times the measured."}, "notes": ["BoltzTraP2 interpolated the bands from 11908 irreducible k-points. The sums over the Fermi surface are at 300 K, without spin–orbit coupling. The plasma frequency is Drude's, unscreened. All electrons are taken to have one mean free path λ, which isn't calculated. Correlations that make electrons heavier are left out."], "structure": {"cell": {"a": 4.029, "b": 5.666, "c": 15.774}, "sites": [["Mg", "4e", 0, 0.25, 0.3985], ["Ga", "4a", 0, 0, 0], ["Ga", "4e", 0, 0.25, 0.595], ["Ga", "8h", 0, 0.0072, 0.8063]], "relaxed_in": "r²SCAN", "starting_structure": "a calculated one from the Alexandria database"}, "values": {"plasma_frequency_eV": 8.78, "rms_fermi_velocity_1e5_m_per_s": 12.1, "resistivity_times_mean_free_path_1e-16_ohm_m2": 8.1, "lowest_plasma_frequency_eV": 8.68, "highest_plasma_frequency_eV": 8.88, "resistivity_times_mean_free_path_along_best_axis_1e-16_ohm_m2": 7.87, "resistivity_times_mean_free_path_along_worst_axis_1e-16_ohm_m2": 8.38}, "ground_state": {"method": "r²SCAN", "program": "dft", "energy_above_hull_meV_per_atom": 97, "magnetic_order": "none"}, "notes_on_the_results": {"notes": ["The plasma frequency is 8.88 eV along c, 8.77 along a and 8.68 along b, with a root mean square of 8.78. On their own k-mesh, these sums have 0.37 states per eV and atom at the Fermi level.", "The resistivity times λ is 7.87 × 10⁻¹⁶ Ω m² along a, 8.05 along c and 8.38 along b, with a harmonic mean of 8.10."]}, "run_times": {"this_property": ["r²SCAN single point with band energies, 17 runs (10 atoms, 288 k-points): from 6 s (bands at 77 k-points) to 49 s (bands at 1,984 k-points) on 16 vCPUs, summing to 7.7 min.", "BoltzTraP2, band interpolation and Boltzmann transport, 4 runs (10 atoms, 9 bands): from 13 s (485 irreducible k-points) to 22 s (1,513 irreducible k-points) on 4 vCPUs (AMD EPYC), summing to 70 s.", "BoltzTraP2, band interpolation and Boltzmann transport, 2 runs (10 atoms, 9 bands): 1.7 min (4,283 irreducible k-points) and 7.8 min (11,908 irreducible k-points) on 32 vCPUs.", "Together these used 7.2 vCPU-hours."]}}